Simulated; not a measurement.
{"material": "amorphous Si₁O₀.₈N₀.₈ on In₂AsP", "family": "amorphous insulators on silicon, germanium and other cubic channels", "design": {"channel": "In2AsP", "host": "Si", "guest": null, "share": 0.2, "nitrogen": 0.5}, "what": "one periodic stack of amorphous Si₁O₀.₈N₀.₈ and In₂AsP(001), with two interfaces", "formula": "In48As20N60O60P20Si69", "method": "A stack is periodic, with two abrupt interfaces on In₂AsP(001), and has no native oxide, interlayer, hydrogen or fixed charge. Both of the channel's faces end in In. The insulator has just enough extra anions to take the electrons of the faces' cut bonds. The channel is an unstrained, ordered cell of eight atoms, and not a random alloy. The insulator was melted and quenched between the faces by the learned potential PET-MAD, with every mass set to 25 u, under restraints that keep the channel whole, its back bonds free of anions, the anions apart and the film unpolarised. Then r²SCAN relaxed it for up to about eight steps at one k-point, with the channel's inner planes held, and lined up the two sides by the potentials at their atoms. The insulator's edges are medians over 5 cells of the glass alone, which PET-MAD quenched and r²SCAN relaxed. They are from PBE0 with 1/ε∞ of exact exchange, in one snapshot of PET-MAD's zero-point and 300 K vibrations. The channel's edges are HSE06's at r²SCAN's lattice, with the valence edge raised as spin–orbit coupling raises r²SCAN's. The code is our DFT code, but for the channel's lattice and spin–orbit shift and the glass's ε∞, which are VASP's.", "check_against_measurements": {"summary": "This method failed its check, against internal photoemission from one group on 12 channels and photoemission from seven groups on silicon. Between channels, a change in the insulator's conduction edge over the channel's valence edge was 0.68 eV off (root mean square), where 0.5 was allowed and predicting no change gives 0.70. A change of insulator was 0.69 eV off for electrons, against 0.64, and 0.87 for holes, against 0.92. Without silica, both were about twice as far off as predicting no change. Against internal photoemission, the conduction edges of insulators other than silica lay 0.5 eV too low on silicon, on average, and 0.5 eV too high on germanium. Barriers for holes were 0.7 eV too high on average, and Al₂O₃'s and HfO₂'s on silicon 0.9 to 2.3 eV too high. Nine of the alloy channels weren't compared, SiGe among them. The channel's gap, which the barrier for electrons subtracts, is unchecked, as are the density, the permittivity and the bonds.", "properties": {}}, "caveats": ["The potential feels no long-range field, and it sets where the ions near the interface end up, and so the interface's dipole. Melting eight pairs again in r²SCAN moved their mean barriers by up to 0.7 eV, and the standard errors leave that out.", "A stack has a gap if r²SCAN gives it over 0.3 eV at its one k-point. The others are averaged in, and the mean is unsound if they are the majority.", "By our own rule, a cell is partly crystallised if its cations' strongest Bragg peak is over half a perfect crystal's. Glassy ones have 0.15 to 0.4 of it, and some lie between.", "The hybrid's gaps of these glasses can miss those of real films by about 2 eV either way. Silica's is 9.9 eV against a measured 8.9 (Afanas'ev and Stesmans, 2000)."], "this_stack": {"electron_barrier_ev": 4.175, "hole_barrier_ev": 1.509, "r2scan_gap_at_one_k_point_ev": 0.019}, "mean_of_all_stacks": {"electron_barrier_ev": 3.92, "hole_barrier_ev": 1.765, "percent_with_a_gap": 50.0}, "partly_crystallised": false, "strongest_bragg_peak_of_the_cations": 0.207, "mean_atom_of_the_channel_faces": {"bonds_to_insulator_anions": 2.062, "bonds_to_insulator_cations": 0.375, "bonds_along_the_face": 0.0, "share_with_under_four_bonds": 0.062}, "largest_force_left_ev_angstrom": 0.477, "quench_ps": 13.8, "structure_from_learned_potential": {"lattice_angstrom": [[12.012, 0.0, 0.0], [0.0, 12.012, 0.0], [0.0, 0.0, 33.834]], "sites_fractional": [["In", 0.0706, 0.0291, 0.4498], ["In", 0.2577, 0.2653, 0.4372], ["In", 0.034, 0.5267, 0.4445], ["In", 0.2729, 0.7671, 0.4382], ["In", 0.5362, 0.0204, 0.4498], ["In", 0.7437, 0.2689, 0.4173], ["In", 0.5305, 0.5561, 0.4557], ["In", 0.744, 0.7745, 0.4532], ["P", 0.1352, 0.3949, 0.3962], ["As", 0.3901, 0.1245, 0.402], ["P", 0.1394, 0.8885, 0.3965], ["As", 0.3944, 0.6305, 0.3981], ["P", 0.6056, 0.4042, 0.3927], ["As", 0.8952, 0.1227, 0.4004], ["P", 0.6389, 0.8898, 0.4004], ["As", 0.8763, 0.6401, 0.4058], ["In", 0.0114, 0.2577, 0.3555], ["In", 0.2578, 0.01, 0.3534], ["In", 0.0068, 0.7571, 0.3571], ["In", 0.2595, 0.5136, 0.3534], ["In", 0.506, 0.255, 0.3542], ["In", 0.7581, 0.0091, 0.3548], ["In", 0.5168, 0.7617, 0.3553], ["In", 0.7546, 0.511, 0.3559], ["P", 0.125, 0.125, 0.3106], ["As", 0.375, 0.375, 0.3106], ["P", 0.125, 0.625, 0.3106], ["As", 0.375, 0.875, 0.3106], ["P", 0.625, 0.125, 0.3106], ["As", 0.875, 0.375, 0.3106], ["P", 0.625, 0.625, 0.3106], ["As", 0.875, 0.875, 0.3106], ["In", 0.004, 0.0, 0.2663], ["In", 0.246, 0.25, 0.2663], ["In", 0.004, 0.5, 0.2663], ["In", 0.246, 0.75, 0.2663], ["In", 0.504, 0.0, 0.2663], ["In", 0.746, 0.25, 0.2663], ["In", 0.504, 0.5, 0.2663], ["In", 0.746, 0.75, 0.2663], ["P", 0.125, 0.375, 0.2219], ["As", 0.375, 0.125, 0.2219], ["P", 0.125, 0.875, 0.2219], ["As", 0.375, 0.625, 0.2219], ["P", 0.625, 0.375, 0.2219], ["As", 0.875, 0.125, 0.2219], ["P", 0.625, 0.875, 0.2219], ["As", 0.875, 0.625, 0.2219], ["In", 0.004, 0.25, 0.1775], ["In", 0.246, 0.0, 0.1775], ["In", 0.004, 0.75, 0.1775], ["In", 0.246, 0.5, 0.1775], ["In", 0.504, 0.25, 0.1775], ["In", 0.746, 0.0, 0.1775], ["In", 0.504, 0.75, 0.1775], ["In", 0.746, 0.5, 0.1775], ["P", 0.125, 0.125, 0.1331], ["As", 0.375, 0.375, 0.1331], ["P", 0.125, 0.625, 0.1331], ["As", 0.375, 0.875, 0.1331], ["P", 0.625, 0.125, 0.1331], ["As", 0.875, 0.375, 0.1331], ["P", 0.625, 0.625, 0.1331], ["As", 0.875, 0.875, 0.1331], ["In", 0.0003, 0.0073, 0.0906], ["In", 0.2593, 0.236, 0.0893], ["In", 0.9971, 0.5089, 0.0905], ["In", 0.2356, 0.7581, 0.0885], ["In", 0.4932, 0.0094, 0.0879], ["In", 0.7417, 0.2558, 0.0884], ["In", 0.5012, 0.4997, 0.0867], ["In", 0.7413, 0.7519, 0.0887], ["P", 0.1333, 0.379, 0.0579], ["As", 0.3913, 0.1395, 0.0372], ["P", 0.1288, 0.8998, 0.0451], ["As", 0.361, 0.6281, 0.0445], ["P", 0.6311, 0.3823, 0.0422], ["As", 0.8677, 0.1244, 0.0443], ["P", 0.6222, 0.8857, 0.0462], ["As", 0.8676, 0.6275, 0.042], ["In", 0.0122, 0.2621, 0.0155], ["In", 0.2714, 0.0143, 0.9894], ["In", 0.9693, 0.8003, 0.0134], ["In", 0.2309, 0.4925, 0.0035], ["In", 0.5924, 0.2422, 0.9835], ["In", 0.7169, 0.0232, 0.9962], ["In", 0.4998, 0.76, 0.0065], ["In", 0.7386, 0.5123, 0.9912], ["N", 0.8962, 0.7524, 0.7332], ["N", 0.7094, 0.5258, 0.5902], ["Si", 0.895, 0.0065, 0.6072], ["Si", 0.7207, 0.4339, 0.706], ["N", 0.5371, 0.9988, 0.7437], ["N", 0.0283, 0.1474, 0.8933], ["N", 0.4034, 0.6924, 0.6366], ["O", 0.0286, 0.542, 0.8288], ["Si", 0.8966, 0.6075, 0.9062], ["O", 0.125, 0.8182, 0.746], ["Si", 0.043, 0.2442, 0.5002], ["Si", 0.8838, 0.0723, 0.5405], ["N", 0.7722, 0.3332, 0.8046], ["Si", 0.8769, 0.8502, 0.9337], ["Si", 0.5353, 0.3508, 0.6956], ["Si", 0.6823, 0.5654, 0.8687], ["N", 0.1686, 0.6641, 0.6105], ["O", 0.9866, 0.3567, 0.7641], ["N", 0.3316, 0.9164, 0.8847], ["N", 0.1513, 0.6535, 0.4739], ["N", 0.4507, 0.7522, 0.9445], ["O", 0.1719, 0.1519, 0.5955], ["N", 0.3884, 0.9022, 0.6906], ["Si", 0.8464, 0.8269, 0.7714], ["N", 0.537, 0.7711, 0.7181], ["N", 0.7047, 0.8594, 0.768], ["O", 0.9599, 0.1347, 0.5063], ["O", 0.6088, 0.4039, 0.7333], ["Si", 0.4922, 0.2675, 0.89], ["Si", 0.9805, 0.0236, 0.8765], ["Si", 0.4218, 0.2838, 0.7729], ["O", 0.3532, 0.347, 0.477], ["O", 0.2707, 0.2543, 0.654], ["Si", 0.6189, 0.8819, 0.8081], ["O", 0.1373, 0.5098, 0.5348], ["N", 0.1402, 0.1658, 0.772], ["Si", 0.3595, 0.8522, 0.9305], ["N", 0.4923, 0.2367, 0.6691], ["O", 0.3759, 0.5769, 0.8288], ["O", 0.2023, 0.835, 0.8197], ["Si", 0.7879, 0.7375, 0.8536], ["N", 0.0565, 0.3849, 0.8981], ["N", 0.4507, 0.1272, 0.8833], ["Si", 0.5955, 0.0943, 0.7754], ["O", 0.7253, 0.3464, 0.9579], ["N", 0.295, 0.9723, 0.767], ["Si", 0.1153, 0.1354, 0.9341], ["Si", 0.5048, 0.8067, 0.5055], ["O", 0.7178, 0.8676, 0.8487], ["Si", 0.3635, 0.5311, 0.7812], ["N", 0.0352, 0.6086, 0.7204], ["Si", 0.5268, 0.2739, 0.5644], ["N", 0.9344, 0.471, 0.5711], ["Si", 0.9121, 0.6023, 0.8174], ["Si", 0.1413, 0.7584, 0.5758], ["N", 0.837, 0.7429, 0.9043], ["N", 0.3636, 0.0629, 0.6287], ["Si", 0.1697, 0.5384, 0.7193], ["Si", 0.1182, 0.3792, 0.9449], ["Si", 0.6963, 0.413, 0.6177], ["N", 0.009, 0.029, 0.6363], ["O", 0.4714, 0.5962, 0.7617], ["O", 0.5935, 0.7158, 0.4799], ["N", 0.0301, 0.5149, 0.6442], ["N", 0.4058, 0.3293, 0.7244], ["O", 0.2586, 0.471, 0.6302], ["O", 0.3358, 0.7603, 0.7605], ["N", 0.5643, 0.9407, 0.5043], ["Si", 0.2952, 0.1805, 0.6121], ["Si", 0.7274, 0.3185, 0.8496], ["O", 0.7601, 0.3057, 0.5091], ["N", 0.0479, 0.3112, 0.6277], ["O", 0.5958, 0.0709, 0.6367], ["Si", 0.3112, 0.0045, 0.6694], ["N", 0.8979, 0.9388, 0.5613], ["N", 0.2328, 0.8566, 0.9546], ["N", 0.2103, 0.6268, 0.6813], ["N", 0.0422, 0.7858, 0.6668], ["O", 0.6012, 0.6275, 0.9806], ["O", 0.61, 0.6216, 0.9041], ["N", 0.9163, 0.1398, 0.5845], ["N", 0.3846, 0.3954, 0.8003], ["O", 0.8254, 0.3764, 0.6327], ["N", 0.8339, 0.5159, 0.9366], ["Si", 0.8948, 0.6059, 0.732], ["Si", 0.2801, 0.6099, 0.6376], ["O", 0.1231, 0.8914, 0.4838], ["N", 0.577, 0.1663, 0.5359], ["N", 0.677, 0.4296, 0.8785], ["Si", 0.622, 0.8883, 0.7251], ["O", 0.3984, 0.8193, 0.4756], ["O", 0.8696, 0.5538, 0.7759], ["O", 0.2223, 0.0512, 0.8351], ["N", 0.3362, 0.101, 0.7068], ["Si", 0.2231, 0.6025, 0.5172], ["N", 0.1307, 0.1861, 0.4679], ["O", 0.8242, 0.8745, 0.9776], ["Si", 0.4188, 0.4347, 0.5025], ["Si", 0.8311, 0.4095, 0.49], ["N", 0.6368, 0.417, 0.6649], ["O", 0.0071, 0.8163, 0.9482], ["O", 0.7889, 0.9607, 0.6301], ["O", 0.7312, 0.0948, 0.771], ["O", 0.2165, 0.485, 0.8615], ["Si", 0.0402, 0.1677, 0.6113], ["O", 0.4206, 0.9744, 0.9462], ["Si", 0.0353, 0.7559, 0.7175], ["N", 0.4854, 0.2962, 0.9401], ["O", 0.854, 0.8212, 0.4952], ["O", 0.6456, 0.1742, 0.4591], ["N", 0.8403, 0.3014, 0.8852], ["Si", 0.3977, 0.9928, 0.732], ["N", 0.5549, 0.8324, 0.6336], ["Si", 0.981, 0.277, 0.8772], ["Si", 0.0424, 0.2469, 0.7852], ["N", 0.2532, 0.1109, 0.9312], ["O", 0.6267, 0.3128, 0.5943], ["N", 0.484, 0.7586, 0.5517], ["N", 0.4226, 0.2237, 0.5927], ["N", 0.8796, 0.7481, 0.8146], ["Si", 0.6878, 0.1916, 0.5049], ["N", 0.0276, 0.7582, 0.543], ["Si", 0.4677, 0.7299, 0.7604], ["N", 0.2414, 0.5395, 0.7602], ["O", 0.5151, 0.7999, 0.7999], ["N", 0.584, 0.0188, 0.8197], ["Si", 0.6275, 0.0218, 0.5399], ["N", 0.8735, 0.9643, 0.9051], ["Si", 0.0881, 0.6478, 0.6529], ["N", 0.2297, 0.7343, 0.5366], ["N", 0.0937, 0.9291, 0.8839], ["Si", 0.4872, 0.7551, 0.5987], ["Si", 0.1405, 0.4136, 0.6503], ["Si", 0.3898, 0.4017, 0.9316], ["Si", 0.8926, 0.8044, 0.5408], ["Si", 0.5745, 0.0973, 0.8615], ["O", 0.0172, 0.2758, 0.8315], ["O", 0.0327, 0.6025, 0.9003], ["N", 0.0862, 0.2479, 0.9619], ["N", 0.61, 0.2356, 0.8604], ["Si", 0.8544, 0.0658, 0.7879], ["N", 0.4007, 0.3759, 0.8812], ["O", 0.7949, 0.5497, 0.7062], ["Si", 0.1181, 0.773, 0.5047], ["Si", 0.523, 0.6303, 0.9398], ["O", 0.0681, 0.4673, 0.9774], ["Si", 0.3426, 0.4528, 0.8453], ["O", 0.1374, 0.877, 0.5996], ["O", 0.667, 0.0378, 0.8911], ["Si", 0.2156, 0.9277, 0.8546], ["O", 0.3562, 0.1746, 0.7895], ["O", 0.6368, 0.9543, 0.5801], ["N", 0.9771, 0.3874, 0.4926], ["Si", 0.0874, 0.5037, 0.8706], ["Si", 0.8123, 0.5597, 0.5608], ["N", 0.8714, 0.0475, 0.839], ["O", 0.6694, 0.6724, 0.8385], ["Si", 0.7768, 0.396, 0.9167], ["O", 0.8078, 0.3394, 0.7224], ["Si", 0.4874, 0.1437, 0.6311], ["Si", 0.3595, 0.0476, 0.9081], ["Si", 0.0891, 0.9113, 0.6433], ["O", 0.9156, 0.1788, 0.7718], ["Si", 0.7756, 0.9862, 0.8702], ["Si", 0.1127, 0.9004, 0.9344], ["O", 0.4867, 0.3814, 0.5387], ["Si", 0.2457, 0.0958, 0.7892], ["O", 0.3418, 0.5405, 0.5161], ["O", 0.8276, 0.698, 0.5611], ["O", 0.0843, 0.2968, 0.543], ["O", 0.8026, 0.5261, 0.5122], ["Si", 0.8537, 0.3188, 0.7667], ["Si", 0.9481, 0.4194, 0.6193], ["Si", 0.4668, 0.7939, 0.6725], ["N", 0.8338, 0.5837, 0.8603], ["O", 0.4411, 0.5247, 0.942], ["O", 0.674, 0.9249, 0.6844], ["O", 0.1862, 0.9617, 0.6702], ["N", 0.2595, 0.4056, 0.95], ["Si", 0.3619, 0.2319, 0.691], ["O", 0.8084, 0.4144, 0.4438], ["O", 0.1577, 0.4132, 0.6982], ["Si", 0.0335, 0.4257, 0.5393], ["N", 0.7549, 0.0748, 0.5211], ["Si", 0.2365, 0.8441, 0.7727], ["Si", 0.6517, 0.9456, 0.6322], ["O", 0.5475, 0.2193, 0.7744], ["O", 0.9052, 0.9513, 0.7701], ["O", 0.072, 0.0179, 0.9574]]}, "structure_after_r2scan": {"lattice_angstrom": [[12.012, 0.0, 0.0], [0.0, 12.012, 0.0], [0.0, 0.0, 33.834]], "sites_fractional": [["In", 0.0674, 0.0069, 0.4513], ["In", 0.2493, 0.2482, 0.4374], ["In", 0.0269, 0.5095, 0.4444], ["In", 0.262, 0.7532, 0.4399], ["In", 0.531, 0.003, 0.4503], ["In", 0.7367, 0.2566, 0.4184], ["In", 0.5249, 0.5324, 0.4546], ["In", 0.7325, 0.7601, 0.4537], ["P", 0.1312, 0.3821, 0.3964], ["As", 0.3871, 0.1134, 0.4025], ["P", 0.1358, 0.8773, 0.3958], ["As", 0.3884, 0.6203, 0.399], ["P", 0.603, 0.396, 0.3927], ["As", 0.8909, 0.1131, 0.4022], ["P", 0.6354, 0.8792, 0.3999], ["As", 0.8722, 0.6303, 0.4066], ["In", 0.0037, 0.2491, 0.3563], ["In", 0.2533, 0.005, 0.3539], ["In", 0.9998, 0.7492, 0.3575], ["In", 0.2534, 0.5066, 0.3543], ["In", 0.4988, 0.2477, 0.3547], ["In", 0.7541, 0.0044, 0.3556], ["In", 0.5094, 0.7539, 0.3562], ["In", 0.7511, 0.5062, 0.3563], ["P", 0.125, 0.125, 0.3106], ["As", 0.375, 0.375, 0.3106], ["P", 0.125, 0.625, 0.3106], ["As", 0.375, 0.875, 0.3106], ["P", 0.625, 0.125, 0.3106], ["As", 0.875, 0.375, 0.3106], ["P", 0.625, 0.625, 0.3106], ["As", 0.875, 0.875, 0.3106], ["In", 0.004, 0.0, 0.2663], ["In", 0.246, 0.25, 0.2663], ["In", 0.004, 0.5, 0.2663], ["In", 0.246, 0.75, 0.2663], ["In", 0.504, 0.0, 0.2663], ["In", 0.746, 0.25, 0.2663], ["In", 0.504, 0.5, 0.2663], ["In", 0.746, 0.75, 0.2663], ["P", 0.125, 0.375, 0.2219], ["As", 0.375, 0.125, 0.2219], ["P", 0.125, 0.875, 0.2219], ["As", 0.375, 0.625, 0.2219], ["P", 0.625, 0.375, 0.2219], ["As", 0.875, 0.125, 0.2219], ["P", 0.625, 0.875, 0.2219], ["As", 0.875, 0.625, 0.2219], ["In", 0.004, 0.25, 0.1775], ["In", 0.246, 0.0, 0.1775], ["In", 0.004, 0.75, 0.1775], ["In", 0.246, 0.5, 0.1775], ["In", 0.504, 0.25, 0.1775], ["In", 0.746, 0.0, 0.1775], ["In", 0.504, 0.75, 0.1775], ["In", 0.746, 0.5, 0.1775], ["P", 0.125, 0.125, 0.1331], ["As", 0.375, 0.375, 0.1331], ["P", 0.125, 0.625, 0.1331], ["As", 0.375, 0.875, 0.1331], ["P", 0.625, 0.125, 0.1331], ["As", 0.875, 0.375, 0.1331], ["P", 0.625, 0.625, 0.1331], ["As", 0.875, 0.875, 0.1331], ["In", 0.9994, 0.0067, 0.0895], ["In", 0.267, 0.2301, 0.0896], ["In", 0.0007, 0.5046, 0.0915], ["In", 0.239, 0.7545, 0.0892], ["In", 0.4974, 0.0059, 0.0882], ["In", 0.7393, 0.2542, 0.0895], ["In", 0.494, 0.5059, 0.0878], ["In", 0.7485, 0.744, 0.0885], ["P", 0.1338, 0.369, 0.0596], ["As", 0.3918, 0.1247, 0.0347], ["P", 0.1286, 0.893, 0.045], ["As", 0.3474, 0.6173, 0.0422], ["P", 0.6269, 0.3866, 0.0451], ["As", 0.8609, 0.1276, 0.0414], ["P", 0.6128, 0.8682, 0.0456], ["As", 0.8691, 0.6124, 0.0415], ["In", 0.0037, 0.2719, 0.0137], ["In", 0.2597, 0.9886, 0.9892], ["In", 0.9823, 0.7749, 0.0126], ["In", 0.2156, 0.4736, 0.0013], ["In", 0.5514, 0.2634, 0.9908], ["In", 0.7405, 0.9803, 0.0001], ["In", 0.4911, 0.7416, 0.0046], ["In", 0.7338, 0.4971, 0.9911], ["N", 0.8831, 0.7167, 0.7343], ["N", 0.7065, 0.4885, 0.591], ["Si", 0.8818, 0.9767, 0.6074], ["Si", 0.7082, 0.3992, 0.7071], ["N", 0.5215, 0.9658, 0.7442], ["N", 0.0085, 0.1111, 0.8953], ["N", 0.3914, 0.6628, 0.6352], ["O", 0.0128, 0.5063, 0.8287], ["Si", 0.8816, 0.569, 0.906], ["O", 0.1097, 0.7827, 0.7471], ["Si", 0.0378, 0.2175, 0.5013], ["Si", 0.8759, 0.044, 0.5406], ["N", 0.7564, 0.2982, 0.8057], ["Si", 0.8666, 0.8096, 0.934], ["Si", 0.523, 0.3185, 0.6958], ["Si", 0.6669, 0.5282, 0.8694], ["N", 0.1554, 0.6296, 0.6118], ["O", 0.9712, 0.32, 0.7656], ["N", 0.3154, 0.885, 0.8843], ["N", 0.1452, 0.629, 0.4745], ["N", 0.4404, 0.7232, 0.9431], ["O", 0.1592, 0.1183, 0.5946], ["N", 0.375, 0.8726, 0.6896], ["Si", 0.8305, 0.7918, 0.7723], ["N", 0.5221, 0.7395, 0.7175], ["N", 0.6891, 0.825, 0.7685], ["O", 0.9581, 0.1047, 0.5074], ["O", 0.5947, 0.3734, 0.7338], ["Si", 0.4763, 0.2351, 0.8906], ["Si", 0.9624, 0.9873, 0.8776], ["Si", 0.4056, 0.25, 0.7728], ["O", 0.3457, 0.3218, 0.4787], ["O", 0.2526, 0.231, 0.6529], ["Si", 0.6033, 0.8462, 0.8088], ["O", 0.1306, 0.4843, 0.5352], ["N", 0.1219, 0.1287, 0.7698], ["Si", 0.3442, 0.8194, 0.93], ["N", 0.4752, 0.2111, 0.6672], ["O", 0.3606, 0.5448, 0.8285], ["O", 0.1888, 0.8008, 0.8195], ["Si", 0.7711, 0.6999, 0.8543], ["N", 0.0419, 0.3474, 0.8969], ["N", 0.4337, 0.0954, 0.884], ["Si", 0.5782, 0.0592, 0.7768], ["O", 0.7031, 0.3103, 0.9596], ["N", 0.2795, 0.9392, 0.7663], ["Si", 0.0972, 0.1002, 0.9352], ["Si", 0.4965, 0.7838, 0.5051], ["O", 0.7003, 0.8303, 0.8496], ["Si", 0.3515, 0.4998, 0.7814], ["N", 0.0225, 0.5743, 0.7172], ["Si", 0.5162, 0.2458, 0.5636], ["N", 0.9313, 0.4401, 0.5736], ["Si", 0.8964, 0.5671, 0.8174], ["Si", 0.1308, 0.7267, 0.5771], ["N", 0.823, 0.704, 0.9049], ["N", 0.3492, 0.0366, 0.6288], ["Si", 0.1577, 0.5041, 0.7187], ["Si", 0.1039, 0.3433, 0.9431], ["Si", 0.6884, 0.3754, 0.6189], ["N", 0.997, 0.9961, 0.6363], ["O", 0.4567, 0.5628, 0.7605], ["O", 0.5828, 0.6948, 0.478], ["N", 0.0282, 0.4779, 0.6442], ["N", 0.3933, 0.2976, 0.7244], ["O", 0.2554, 0.4377, 0.6303], ["O", 0.3203, 0.7251, 0.7597], ["N", 0.5605, 0.9155, 0.5035], ["Si", 0.2823, 0.1505, 0.6102], ["Si", 0.7115, 0.2825, 0.8507], ["O", 0.7538, 0.2815, 0.5093], ["N", 0.0404, 0.2743, 0.6291], ["O", 0.5812, 0.0423, 0.6376], ["Si", 0.2976, 0.9749, 0.6691], ["N", 0.8864, 0.9104, 0.5615], ["N", 0.2189, 0.8207, 0.9544], ["N", 0.2037, 0.5919, 0.682], ["N", 0.0319, 0.7533, 0.6678], ["O", 0.5899, 0.6041, 0.9811], ["O", 0.5993, 0.5854, 0.9056], ["N", 0.9064, 0.1101, 0.585], ["N", 0.3671, 0.3636, 0.7996], ["O", 0.8186, 0.339, 0.6332], ["N", 0.8185, 0.478, 0.9368], ["Si", 0.8821, 0.5714, 0.7318], ["Si", 0.2709, 0.5767, 0.6378], ["O", 0.1176, 0.862, 0.4835], ["N", 0.5691, 0.1403, 0.5349], ["N", 0.6599, 0.3931, 0.8794], ["Si", 0.6075, 0.8565, 0.7254], ["O", 0.3885, 0.8032, 0.4765], ["O", 0.8591, 0.5179, 0.7753], ["O", 0.204, 0.0176, 0.8343], ["N", 0.3237, 0.0717, 0.7063], ["Si", 0.217, 0.5764, 0.5173], ["N", 0.1248, 0.1646, 0.4678], ["O", 0.8218, 0.8327, 0.9794], ["Si", 0.4144, 0.4113, 0.5024], ["Si", 0.8275, 0.385, 0.4913], ["N", 0.6281, 0.3811, 0.6654], ["O", 0.9983, 0.7773, 0.9471], ["O", 0.7765, 0.9316, 0.6308], ["O", 0.7136, 0.0599, 0.7725], ["O", 0.2008, 0.4522, 0.8609], ["Si", 0.0291, 0.1314, 0.6121], ["O", 0.4035, 0.9421, 0.9466], ["Si", 0.0202, 0.7243, 0.718], ["N", 0.4617, 0.2674, 0.9404], ["O", 0.8451, 0.7875, 0.4967], ["O", 0.6401, 0.1553, 0.4586], ["N", 0.8232, 0.2657, 0.8865], ["Si", 0.3827, 0.9614, 0.7316], ["N", 0.5416, 0.8046, 0.6327], ["Si", 0.9629, 0.2393, 0.8779], ["Si", 0.0241, 0.2075, 0.7857], ["N", 0.2358, 0.0761, 0.9318], ["O", 0.6157, 0.2804, 0.5947], ["N", 0.4777, 0.7299, 0.5506], ["N", 0.4091, 0.1935, 0.5907], ["N", 0.8623, 0.7116, 0.8151], ["Si", 0.6815, 0.1676, 0.5048], ["N", 0.0188, 0.7313, 0.544], ["Si", 0.4532, 0.6973, 0.7596], ["N", 0.2262, 0.5079, 0.761], ["O", 0.4999, 0.7641, 0.7997], ["N", 0.5665, 0.9827, 0.821], ["Si", 0.6208, 0.9966, 0.5396], ["N", 0.8568, 0.9251, 0.9062], ["Si", 0.0784, 0.6144, 0.6555], ["N", 0.2208, 0.7057, 0.5384], ["N", 0.078, 0.8948, 0.8834], ["Si", 0.4741, 0.7283, 0.5977], ["Si", 0.1457, 0.3654, 0.6504], ["Si", 0.372, 0.3763, 0.9302], ["Si", 0.8833, 0.7752, 0.5423], ["Si", 0.5582, 0.0623, 0.8629], ["O", 0.0004, 0.232, 0.8322], ["O", 0.0178, 0.5646, 0.9005], ["N", 0.0764, 0.2142, 0.9627], ["N", 0.594, 0.2002, 0.8614], ["Si", 0.8362, 0.0296, 0.7893], ["N", 0.3869, 0.3462, 0.8805], ["O", 0.7834, 0.5141, 0.7059], ["Si", 0.1108, 0.746, 0.5062], ["Si", 0.5113, 0.6006, 0.9405], ["O", 0.0457, 0.4252, 0.9773], ["Si", 0.3259, 0.4205, 0.8447], ["O", 0.1291, 0.8431, 0.6018], ["O", 0.6491, 0.0004, 0.8926], ["Si", 0.1995, 0.8945, 0.8541], ["O", 0.3351, 0.1445, 0.7892], ["O", 0.6272, 0.9311, 0.5802], ["N", 0.9711, 0.3582, 0.4944], ["Si", 0.0713, 0.4673, 0.8702], ["Si", 0.8102, 0.5309, 0.5628], ["N", 0.8527, 0.0109, 0.8404], ["O", 0.6523, 0.6346, 0.839], ["Si", 0.7563, 0.3577, 0.9184], ["O", 0.7931, 0.3032, 0.7235], ["Si", 0.4739, 0.1156, 0.6303], ["Si", 0.3424, 0.0146, 0.9081], ["Si", 0.0772, 0.8793, 0.6446], ["O", 0.8975, 0.1422, 0.7725], ["Si", 0.7577, 0.9483, 0.8717], ["Si", 0.1006, 0.8657, 0.9335], ["O", 0.4828, 0.3568, 0.5385], ["Si", 0.2281, 0.0615, 0.7885], ["O", 0.3358, 0.5155, 0.5162], ["O", 0.8224, 0.6681, 0.5647], ["O", 0.083, 0.2697, 0.5438], ["O", 0.8018, 0.5005, 0.5146], ["Si", 0.8381, 0.282, 0.768], ["Si", 0.9422, 0.3811, 0.6209], ["Si", 0.4544, 0.7648, 0.6718], ["N", 0.8177, 0.5456, 0.8603], ["O", 0.4296, 0.494, 0.944], ["O", 0.659, 0.894, 0.6847], ["O", 0.1722, 0.9345, 0.6712], ["N", 0.2408, 0.3873, 0.9482], ["Si", 0.3476, 0.2027, 0.6906], ["O", 0.8048, 0.3982, 0.4453], ["O", 0.1501, 0.3779, 0.6988], ["Si", 0.0302, 0.3972, 0.5402], ["N", 0.7483, 0.0498, 0.5203], ["Si", 0.2229, 0.8104, 0.7728], ["Si", 0.6389, 0.9179, 0.6326], ["O", 0.5292, 0.1841, 0.7755], ["O", 0.8893, 0.9161, 0.7713], ["O", 0.055, 0.9805, 0.9572]]}, "definitions": "The barrier for holes is the channel's valence edge less the insulator's, and that for electrons is the insulator's conduction edge less the channel's. By our own rule, the glass's valence edge passes over one filled level for every 20 anions, which in oxides usually puts it 0.2 to 0.7 eV under the highest, and with nitrogen can put it further. Its conduction edge passes over up to as many empty levels that are spread over fewer than ten atoms.", "run_times": ["r²SCAN and HSE06 on the channel's crystal in our DFT code (8 atoms): 118 s on 16 vCPUs (AMD EPYC).", "melt, quench and vibrations of the glass with PET-MAD, 6 runs (125 atoms): 1,807 to 3,124 s each on 4 vCPUs (AMD EPYC).", "r²SCAN relaxation of the glass in our DFT code, 5 runs (125 atoms): 89 to 434 s each on 16 vCPUs (AMD EPYC).", "levels of the glass in our DFT code, once with HSE06 and twice with dielectric-dependent PBE0, 5 runs (125 atoms): 281 to 481 s each on 16 vCPUs (AMD EPYC, Intel Xeon).", "r²SCAN relaxation of the glass in our DFT code, with no result: 279 s on 16 vCPUs (AMD EPYC).", "melt and quench of the insulator on the channel with PET-MAD, 10 runs (277 atoms): 566 to 2,884 s each on 16 vCPUs (AMD EPYC, Intel Xeon).", "r²SCAN relaxation of the stack in our DFT code, 10 runs (277 atoms): 284 to 769 s each on 16 vCPUs (AMD EPYC, Intel Xeon)."]}